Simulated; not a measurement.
{"formula": "Au2Be", "space_group": "I4/mmm", "property": "Seebeck coefficient against doping and temperature", "of": {"carriers": "electrons"}, "method": {"name": "Boltzmann equation at a constant relaxation time, on r²SCAN's bands with spin–orbit coupling", "program": "The DFT code and BoltzTraP2 26.3.1", "known_error": "In our tests on six undoped semimetals at 300 K, it had the wrong sign in four, and missed the measured coefficients by 9 to 177 μV/K. In later tests with the DFT code on ScAs and WSi₂, whose bands overlap by over 1 eV, it had the right signs, and missed their small coefficients by up to 7 μV/K. Our only test on a doped crystal whose bands overlap by over 0.1 eV in r²SCAN was Cu₃SbSe₄, which is really a semiconductor, and there it missed measured coefficients by up to 340 μV/K."}, "notes": ["Each mass is that of one parabolic band with as many electrons and the same conductivity or Seebeck coefficient. Those are of the electrons alone, and count the undoped crystal's own among them.", "The values without an axis are for grains of all orientations side by side.", "While one sign of carrier conducts, the coefficient depends on how the relaxation time changes with energy, and not on its length. The second set of values has scattering in proportion to the density of states, which in doped crystals missed measurements by more, nearly always falling short, and sometimes had the wrong sign. Among undoped semimetals it had the measured sign in CoSi, NbP, NbAs, TaAs and ScAs, but on r²SCAN's bands not in Fe₂VAl.", "Doping only moves the Fermi level in the static crystal's bands, which is crude at 10²¹ per cm³. Phonon drag and polarons are left out, and whether the crystal can be so doped or so heated isn't calculated."], "caution": "Some of these results are doubtful; see the notes after them.", "structure": {"cell": {"a": 2.899, "c": 10.239}, "sites": [["Au", "4e", 0, 0, 0.3582], ["Be", "2a", 0, 0, 0]], "relaxed_in": "r²SCAN", "starting_structure": "a calculated one from the Materials Project"}, "values": {"seebeck_coefficient_microvolt_per_K": null}, "ground_state": {"method": "r²SCAN", "program": "dft", "energy_above_hull_meV_per_atom": 0, "magnetic_order": "none"}, "notes_on_the_results": {"notes": ["The interpolation puts a band edge 41 meV beyond every calculated level, which is more than our check allows. So the figures are only a guide, and aren't counted as this crystal's values.", "The undoped crystal's own electrons and holes change the coefficient by 10 μV/K or more up to 10²¹ per cm³ at 300 K, up to 10²¹ at 600 K and up to 10²¹ at 900 K, and the second set's often at heavier doping and lower temperature too. Those values hang on the overlap, and on giving electrons and holes the same relaxation time. r²SCAN can close a real gap.", "The bands have an overlap of 4.02 eV, against an overlap of 3.95 eV without spin–orbit coupling. A narrow gap or an overlap can change much with the method, and these results with it.", "Within 0.3 eV of their bottom, the conduction bands have minima at a point near k = (0.51, 0, 0.01) (4 valleys) and at the zone-boundary point k = (0.5, 0, 0.5) (4 valleys, 0.06 eV higher). Here k is in the reciprocal axes of the conventional cell. Valleys with a barrier of under 15 meV between them count as one.", "BoltzTraP2 interpolated the bands from 633 k-points that symmetry leaves distinct, and misses further points in and around the overlap by about 8 meV.", "If the real crystal has a gap, even HSE06 may leave it too narrow or closed, since the structure was relaxed without one, which can move the bonds that set it.", "The undoped values hang on the overlap, and the coefficient above all on the assumption that electrons and holes have the same relaxation time.", "The highest power factor is sought among the dopings of 10¹⁷ to 10²¹ per cm³ that give the coefficient the carriers' own sign, and leave the Fermi level within 0.5 eV of the overlap. At 600 and 900 K it is still rising at one of those limits. At 300, 600 and 900 K its coefficient is under 100 μV/K in size, so the carriers' own conduction of heat would leave a poor thermoelectric.", "The remaining notes are on the crystal's structure and ground state.", "Learned potentials relaxed some other structures of this formula and put them higher, and DFT didn't calculate them, so one may still be lower."]}, "run_times": {"this_property": ["r²SCAN+SOC single point with band energies, 2 runs (3 atoms, 1,125 k-points): 18 s (bands at 15 k-points) and 21 s (bands at 100 k-points) on 4 vCPUs (Intel Xeon).", "r²SCAN+SOC single point with band energies, 2 runs (3 atoms, 1,125 k-points): 10 s (bands at 259 k-points) and 15 s (bands at 299 k-points) on 16 vCPUs (Intel Xeon).", "BoltzTraP2, band interpolation and Boltzmann transport (3 atoms, 7 bands, 633 irreducible k-points): 61 s on 4 vCPUs (AMD EPYC).", "BoltzTraP2, band interpolation and search for valleys (3 atoms, 7 bands, 633 irreducible k-points): 51 s on 4 vCPUs (AMD EPYC).", "Together these used 17 vCPU-minutes."]}}